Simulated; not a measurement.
{"formula": "Tl3Ce3ZrSe8", "space_group": "R-3m", "property": "magnetic ground state among collinear orders", "method": {"name": "r²SCAN+rVV10", "program": "dft", "known_error": "On compounds of Ce, Yb and the actinides in our tests, it told rightly whether a magnet has a net moment or is an antiferromagnet in 29 of 41, and gave moments to 30 of 43 that have no magnetic order. Its competing phases and elements may have used any of our builds. Put on one zero, their energies agreed within 0.13 meV per atom in nine of ten, but about one magnetic run in fifty ended in another state."}, "notes": ["The moments are spins alone, and a site's is that within a sphere whose radius is about 0.4 of its atom's shortest bond.", "The values with spin–orbit coupling rest on a further run, with no atom moved and the spins started along c. All the others leave it out. A small change in Ce's spin doesn't show that the coupling matters little.", "r²SCAN leaves the 4f electron of trivalent Ce at the Fermi level, which can make an insulator a metal. A partly filled 4f shell has several states in r²SCAN, and a calculation can end in one that is up to 0.1 eV per atom above the lowest.", "Beside the open 4f shell of trivalent Ce, Eu or Yb, the gap in r²SCAN+rVV10 usually opens at the 4f levels, and was 4 to 8 times too narrow in our tests on five oxides.", "The moment on Ce is the spin alone, without the orbital moment, which opposes the spin and is usually larger."], "caution": "Some of these results are doubtful; see the notes after them.", "structure": {"cell": {"a": 8.456, "c": 23.006}, "sites": [["Tl", "9d", 0.5, 0, 0.5], ["Ce", "9e", 0.5, 0, 0], ["Zr", "3a", 0, 0, 0], ["Se", "6c", 0, 0, 0.2617], ["Se", "18h", 0.1538, 0.8462, 0.0675]], "relaxed_in": "r²SCAN+rVV10", "starting_structure": "a calculated one from the Alexandria database"}, "values": {"magnetic_order": "ferromagnetic", "kind_of_order_is_decided_in_this_method": false, "net_moment_μB_per_formula_unit": 3.0, "magnetisation_T": 0.074, "site_moments_μB": {"Ce": 1.01}, "with_spin_orbit": {"sizes_of_spin_moments_μB": {"Ce": 1.0}, "net_spin_moment_μB_per_formula_unit": 2.97}, "without_it_on_the_same_k_points": {"sizes_of_spin_moments_μB": {"Ce": 1.01}, "net_spin_moment_μB_per_formula_unit": 3.0}}, "ground_state": {"method": "r²SCAN+rVV10", "program": "dft", "energy_above_hull_meV_per_atom": 34}, "notes_on_the_results": {"notes": ["By their coarse meshes of k-points, the list's energies can be several meV off.", "The magnetic order is undecided, since the lowest states are too close to rank with confidence. One of them has opposed spins and no net moment, and the values are for another.", "No state is clearly lower than this one, of those found from five collinear starts. The list's distances and energies, per Ce, are from rougher runs with fewer k-points, on the structure relaxed from parallel spins. With the full k-points, and relaxed only where that promised a gain, the best other state lies 0.3 meV per Ce lower. That is so slight that parallel spins are shown by convention. The list leaves out the state without moments, which lies at +613."]}}